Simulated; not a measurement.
{"formula": "Mn4CuZnN2", "space_group": "Amm2", "property": "altermagnetism and spin splitting", "method": {"name": "r²SCAN", "program": "dft", "known_error": "Its classing of a given order agreed with a second analysis for all 137 antiferromagnets in our tests, so it is as sure as the calculated order and structure."}, "notes": ["The remaining notes are on the crystal's structure and ground state.", "r²SCAN can give a metal moments that are too large, or that the real one lacks, and can choose the wrong order.", "r²SCAN's large moments on Mn made several metals' volumes over 5% too large in our tests."], "values": {"is_altermagnet": false, "largest_spin_moment_within_a_sphere_μB": 3.18, "best_other_order_less_best_altermagnet_meV_per_magnetic_atom": -241}, "structure": {"cell": {"a": 13.018, "b": 2.958, "c": 4.808}, "sites": [["Mn", "4c", 0.1577, 0, 0], ["Mn", "4c", 0.336, 0, 0.3287], ["Cu", "2a", 0, 0, 0.3413], ["Zn", "2b", 0.5, 0, 0.9829], ["N", "4c", 0.2477, 0, 0.6617]], "relaxed_in": "r²SCAN", "starting_structure": "a calculated one from the Open Quantum Materials Database"}, "ground_state": {"method": "r²SCAN", "program": "dft", "energy_above_hull_meV_per_atom": 71, "magnetic_order": "antiferromagnetic"}, "notes_on_the_results": {"notes": ["In the calculated order, spins are opposed in all of the Mn1–Mn2 pairs at 2.81 Å and in all of the Mn1–Mn1 pairs at 2.82 Å. An element's sites are numbered as they come in the structure. The real crystal's pattern can be another.", "It isn't an altermagnet, since a translation takes one spin's atoms to the other's, which makes the two spins' bands the same at every k-point. Of the orders that were searched, the best altermagnet lies 241 meV per Mn higher. That compares the best order of each sort on the structure and k-points of the search's rougher runs, and so leaves out what each gains by relaxing.", "The remaining notes are on the crystal's structure and ground state.", "The crystal's relaxation began in space group P-6m2 with 8 atoms in the primitive cell, and didn't keep that symmetry."]}}